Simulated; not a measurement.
{"formula": "TmAu", "space_group": "Pm-3m", "property": "relaxed structure and ground state", "method": {"name": "BEEF-vdW", "program": "VASP 6.6.1", "in_general": "The crystal is relaxed with density functional theory in VASP, a plane-wave PAW code, using BEEF-vdW, a nonlocal van der Waals functional that was trained on molecules, solids and surfaces, with spin. DFT starts from a learned potential's guess (PET-MAD or PET-OMat) where that lies near the starting structure, and from the starting structure too where the guess goes far. A few collinear magnetic orders are tried wherever a moment survives, and the relaxation keeps the starting symmetry unless such an order lowers it. All this is at 0 K, for perfectly ordered crystals, without zero-point energy, spin–orbit coupling or a Hubbard U. VASP gives the energies, forces and stresses, and our own optimiser moves the atoms and the cell, with the stress corrected for the finite cutoff.", "caveats": ["Holding 4f in the core can leave false steps in formation energy against La and Lu, which keep it in the valence. We haven't measured them in BEEF-vdW. A frozen 4f shell overstates the lanthanides' contraction. In our r²SCAN tests against measured cells, insulators' volumes were typically 2% too large with Pr or Nd and 1 to 2% too small with Dy to Tm, against 0.5% too large with Y, La or Lu.", "Our PAW files hold the 4f electrons of Tm in the core, as those of a trivalent ion, so its 4f moments and levels are left out unless a method treats that shell by name."]}, "notes": ["Tm is calculated as trivalent, with its 4f electrons held in the core, so their moment and levels are left out.", "Holding 4f in the core can leave false steps in formation energy against La and Lu, which keep it in the valence. We haven't measured them in BEEF-vdW. A frozen 4f shell overstates the lanthanides' contraction. In our r²SCAN tests against measured cells, insulators' volumes were typically 2% too large with Pr or Nd and 1 to 2% too small with Dy to Tm, against 0.5% too large with Y, La or Lu."], "values": {"volume_Å3_per_atom": 22.78, "density_g_per_cm3": 13.33, "formation_energy_eV_per_atom": -0.854, "band_gap_eV": 0.0, "magnetic_order_without_4f_moments": "none"}, "structure": {"cell": {"a": 3.572}, "sites": [["Tm", "1a", 0, 0, 0], ["Au", "1b", 0.5, 0.5, 0.5]], "relaxed_in": "BEEF-vdW", "starting_structure": "a measured one from the Crystallography Open Database", "before_relaxation": {"space_group": "Pm-3m", "cell": {"a": 3.52}, "sites": [["Tm", "1a", 0, 0, 0], ["Au", "1b", 0.5, 0.5, 0.5]]}}, "measured": ["Measured at an unlisted temperature: a = 3.520 Å (McMasters et al., Journal of the Less Common Metals, 1971; COD 1510316). The relaxed volume is 4.5% larger."], "notes_on_the_results": {"notes": ["Relaxed TmAu: space group Pm-3m, 2 atoms in the primitive cell, 22.78 Å³ per atom, 13.33 g/cm³", "Neighbours: Tm has 8 Au at 3.09 Å and 6 Tm at 3.57 Å. Au has 8 Tm at 3.09 Å and 6 Au at 3.57 Å.", "Formation energy: −0.854 eV per atom, from hcp Tm (space group P6_3/mmc) and fcc Au (space group Fm-3m).", "Magnetism: no moments. No lower state came from starting with parallel or opposed spins. Tm's 4f moment is left out, since its 4f electrons are held in the core.", "Band gap (BEEF-vdW): none, so it is a metal. The density of states at the Fermi level, averaged over about 0.1 eV, is 0.48 per eV per atom."]}, "run_times": {"this_calculation": ["VASP, BEEF-vdW single point, 6 runs (light settings): from 11 s (2 atoms, 5×5×5 k-mesh, spin-polarised) to 73 s (4 atoms, 432 k-points, spin-polarised) on 16 vCPUs, summing to 3.6 min.", "The learned potential PET-OMat, finite-difference Hessian to precondition DFT's relaxation, 2 runs (2 atoms): 6 s each on 4 vCPUs (Intel Xeon).", "VASP, BEEF-vdW relaxation, 2 runs (2 atoms, 3 steps): 43 s (11×11×11 k-mesh) and 66 s (2,916 k-points) on 16 vCPUs (AMD EPYC).", "VASP, BEEF-vdW single point with band energies (2 atoms, 11×11×11 k-mesh, bands at 118 k-points): 44 s on 16 vCPUs (AMD EPYC).", "Together these used 1.7 vCPU-hours."]}}